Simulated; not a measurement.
{"formula": "TaAl3", "space_group": "I4/mmm", "property": "lattice thermal conductivity", "of": {"temperature_K": 600}, "method": {"name": "the phonons' Boltzmann equation with three-phonon, four-phonon and isotope scattering but none by electrons, and wave-like tunnelling between branches, on forces from r²SCAN", "program": "The DFT code, phono3py 4.13 and FourPhonon 1.3, with our own scripts for the force constants", "known_error": "In our test on six metals, against the lattice's part in published calculations that have the electrons' scattering, three came within 15% and three were about 2 to 4 times too high, and four carbides and nitrides that we checked for their high values were 4 to 9 times too high."}, "notes": ["The conductivity is a mean over directions, for the perfect lattice as it is at 0 K, whether or not that survives to this temperature.", "The force constants were fitted to the forces in 96 randomly displaced supercells, without the long-range forces of Born charges, which need a gap.", "In r²SCAN the crystal has no gap, or one of under 0.1 eV. Heat that electrons carry, which is most of a good metal's, is left out, and so is their scattering of phonons. In our test, InAs, InSb and black phosphorus, whose calculated gaps are under 0.1 eV, came within 13% of their measured conductivities. Cu, TiC and θ-TaN came within 15% of the lattice's part in published calculations that have that scattering, but W was 4 times as high. Al was about 2 to 3.5 times as high as published even without it.", "The strongest bonds set the cubic forces' share, which says little of a loosely held atom.", "The carriers' medians are weighted by the heat that each mode carries, and that of the free path needn't be the product of the other two. These medians follow whichever modes still carry the heat, so more scattering can raise them.", "Branches are counted from the lowest at each wavevector.", "The phonons' mesh has 4,046 wavevectors, and a listed mode's share of the heat is that of all its equivalent wavevectors together. The modes nearest Γ also stand for the longer waves that the mesh misses, so their shares, and those of the lowest frequencies, depend on the mesh.", "Tunnelling between branches is in the conductivity, and is left out of the shares of the heat and of the medians. Tunnelling isn't calculated again for any figure in grains, with one isotope or without four-phonon scattering.", "The grains' walls are taken to scatter every phonon.", "The heat capacity and the diffusivity too are the vibrations' alone.", "The supercells' electrons are smeared by 0.2 eV, which weakens any anomaly that comes from the Fermi surface.", "Wavevectors q are in the reciprocal axes of the conventional cell.", "The values leave out spin–orbit coupling."], "values": {"conductivity_W_per_m_K": 11, "conductivity_by_axis_W_per_m_K": {"a": 13, "b": 13, "c": 7.7}, "isotopically_pure_conductivity_W_per_m_K": 11, "conductivity_in_100_nm_grains_W_per_m_K": 8.4, "lattice_thermal_diffusivity_mm2_per_s": 4.3, "isochoric_heat_capacity_MJ_per_m3_K": 2.56, "heat_carriers": {"median_free_path_nm": 17, "median_speed_km_per_s": 3.6, "median_lifetime_ps": 6.0, "percent_of_heat_capacity_that_carries_half_the_heat": 3.8}, "frequency_below_which_heat_is_carried_cm-1": {"50%": 118, "90%": 280}, "percent_of_heat_by_frequency_cm-1": {"0 to 50": 17, "50 to 100": 21, "100 to 150": 29, "150 to 200": 4, "200 to 250": 10, "250 to 300": 12, "300 to 350": 5, "over 350": 2}, "percent_of_heat_by_branch": {"1": 21, "2": 20, "3": 28, "4": 0, "5": 7, "6": 13, "7 to 12": 9}, "modes_that_carry_the_most_heat": [{"branch": 3, "at": "q = (1/17, 0, 0)", "equivalent_wavevectors": 4, "frequency_cm-1": 31, "speed_km_per_s": 6.0, "lifetime_ps": 71, "percent_of_heat": 2.8}, {"branch": 3, "at": "q = (1/17, 0, 1/7)", "equivalent_wavevectors": 8, "frequency_cm-1": 48, "speed_km_per_s": 6.2, "lifetime_ps": 24, "percent_of_heat": 1.9}, {"branch": 1, "at": "q = (1/17, 0, 1/7)", "equivalent_wavevectors": 8, "frequency_cm-1": 31, "speed_km_per_s": 3.9, "lifetime_ps": 48, "percent_of_heat": 1.5}, {"branch": 3, "at": "q = (0, 0, 1/7)", "equivalent_wavevectors": 2, "frequency_cm-1": 37, "speed_km_per_s": 6.5, "lifetime_ps": 53, "percent_of_heat": 1.4}, {"branch": 1, "at": "q = (1/17, 0, 0)", "equivalent_wavevectors": 4, "frequency_cm-1": 20, "speed_km_per_s": 3.9, "lifetime_ps": 64, "percent_of_heat": 1.1}, {"branch": 3, "at": "q = (2/17, 1/17, 1/7)", "equivalent_wavevectors": 16, "frequency_cm-1": 80, "speed_km_per_s": 5.8, "lifetime_ps": 8.9, "percent_of_heat": 0.9}, {"branch": 3, "at": "q = (1/17, 1/17, 1/7)", "equivalent_wavevectors": 8, "frequency_cm-1": 59, "speed_km_per_s": 6.2, "lifetime_ps": 12, "percent_of_heat": 0.8}, {"branch": 2, "at": "q = (1/17, 0, 1/7)", "equivalent_wavevectors": 8, "frequency_cm-1": 33, "speed_km_per_s": 4.2, "lifetime_ps": 22, "percent_of_heat": 0.8}], "heat_capacity_weighted_anharmonic_linewidth_percent_of_frequency": 1.6, "cubic_forces_at_classical_thermal_displacements_percent_of_harmonic": 16, "four_phonon_percent_of_heat_carrying_phonons_scattering": 9, "tunnelling_percent_of_conductivity": 2}, "structure": {"cell": {"a": 3.836, "c": 8.504}, "sites": [["Ta", "2a", 0, 0, 0], ["Al", "2b", 0, 0, 0.5], ["Al", "4d", 0, 0.5, 0.25]], "relaxed_in": "r²SCAN", "starting_structure": "a measured one from the Crystallography Open Database"}, "ground_state": {"method": "r²SCAN", "program": "dft", "energy_above_hull_meV_per_atom": 0, "magnetic_order": "none"}, "notes_on_the_results": {"notes": ["The conductivity would be 12% higher without four-phonon scattering, and 3% lower in the relaxation-time approximation.", "Our own correction for the longest sound waves, which phono3py's mesh samples poorly, gives 6% of the conductivity.", "A separate calculation of its harmonic spectrum, by frozen waves, found no imaginary mode at its own wavevectors."]}, "run_times": {"this_property": ["Drawing of randomly displaced supercells: 1 s on 4 vCPUs (AMD EPYC).", "r²SCAN single point, 98 runs: from 3 s (20 atoms, 60 k-points) to 45 s (32 atoms, 100 k-points) on 16 vCPUs, summing to 16 min.", "r²SCAN single point, 2 runs (16 atoms, 75 k-points): 8 to 25 s each on 4 vCPUs (AMD EPYC).", "phono3py and FourPhonon, phonon Boltzmann transport with three-phonon scattering and randomly sampled four-phonon processes, after a fit of force constants to given forces (4 atoms, 4,046 three-phonon q-points): 2.8 min on 16 vCPUs (AMD EPYC).", "Together these used 5.0 vCPU-hours."]}}